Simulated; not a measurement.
{"formula": "YMnInS3", "space_group": "Pnma", "property": "magnetic ground state among collinear orders", "method": {"name": "r²SCAN+rVV10", "program": "dft", "known_error": "On insulators without a U in our tests, it told rightly whether a magnet has a net moment or is an antiferromagnet in 124 of 135, missed measured ordered moments by 0.4 μB on average, and gave an order to 9 of 22 that really have none. Its competing phases and elements may have used any of our builds. Put on one zero, their energies agreed within 0.13 meV per atom in nine of ten, but about one magnetic run in fifty ended in another state."}, "notes": ["The moments are spins alone, and a site's is that within a sphere whose radius is about 0.4 of its atom's shortest bond.", "A label such as S2 counts that element's sites, in the structure's order.", "Without a U, the gap in r²SCAN+rVV10 of a compound with moments on an open d shell can be several times too narrow."], "caution": "Some of these results are doubtful; see the notes after them.", "structure": {"cell": {"a": 13.666, "b": 3.956, "c": 10.922}, "sites": [["Y", "4c", 0.0251, 0.25, 0.1545], ["Mn", "4c", 0.4648, 0.25, 0.9086], ["In", "4c", 0.2455, 0.25, 0.4717], ["S", "4c", 0.1015, 0.25, 0.9262], ["S", "4c", 0.3567, 0.25, 0.7364], ["S", "4c", 0.4327, 0.25, 0.1207]], "relaxed_in": "r²SCAN+rVV10", "starting_structure": "a calculated one from the Open Quantum Materials Database"}, "values": {"magnetic_order": "antiferromagnetic", "kind_of_order_is_decided_in_this_method": true, "net_moment_μB_per_formula_unit": 0.0, "site_moments_μB": {"Mn": [3.99, -3.99], "S2": [0.03, -0.03], "S3": [0.03, -0.03]}, "list_of_orders": [{"order": "the ground state's order (spins opposed in all of the Mn–Mn pairs at 2.97 Å and none at 7.66 Å)", "energy_meV_per_magnetic_atom": -251}, {"order": "spins opposed in all of the Mn–Mn pairs at 2.97 Å and half at 7.66 Å", "energy_meV_per_magnetic_atom": -249}, {"order": "spins opposed in all of the Mn–Mn pairs at 2.97 Å and all at 7.66 Å", "energy_meV_per_magnetic_atom": -249}, {"order": "spins opposed in half of the Mn–Mn pairs at 2.97 Å and none at 7.66 Å", "energy_meV_per_magnetic_atom": -181}, {"order": "parallel spins", "energy_meV_per_magnetic_atom": 0}]}, "ground_state": {"method": "r²SCAN+rVV10", "program": "dft", "energy_above_hull_meV_per_atom": 96}, "notes_on_the_results": {"notes": ["By their coarse meshes of k-points, the list's energies can be several meV off.", "Spins are opposed in all of the Mn–Mn pairs at 2.97 Å and in none at 3.96 Å. The spins form alternating (010) layers, 2.0 Å apart.", "This is the lowest state found from 17 collinear starts. The list's distances and energies, per Mn, are from rougher runs with fewer k-points, on one structure close to the final one. With the two compared states relaxed and with the full k-points, this state lies 157 meV per Mn below parallel spins. The list leaves out further states, from −181 up."]}}